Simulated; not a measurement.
{"material": "Pm-3m PrMg(100) on Pm-3n Nb₃Au(100)", "family": "joints between two conductors", "design": {"substrate": "Nb3Au", "film": "PrMg", "fit": 1}, "method": "One abrupt interface between two stoichiometric slabs in vacuum, at 0 K, with the film strained to the substrate. Indices are on the axes of each space group's standard setting. Each crystal was relaxed beforehand in r²SCAN+rVV10 in VASP. The learned potential PET-MAD ranked its faces and endings, and with D3 chose the arrangement, and but for magnetic metals and some other magnets set the film's thinning and inner displacements and each slab's far face, which DFT holds as they are. r²SCAN+rVV10 in our DFT code (PAW, 480 eV, dipole correction) relaxed up to 6 Å on each side of the interface, and the same atoms of each slab alone, for up to three pairs of endings. The values are those of the pair with the highest work of separation less the cost of its two cuts, which is the potential's less what the bare slabs gain in DFT.", "check_against_measurements": {"summary": "The works were compared with published values for 30 pairs. The 6 pairs of solid elements, whose values rest on estimated surface energies, were 0.27 J/m² off (root mean square), but the 24 of a metal on a carbide, nitride or boride, mostly measured as liquid drops and then raised by 28% (the median by which the solid metals' calculated surface energies exceed their liquids' measured surface tensions), were 1.3 J/m² too high on average, and their differences hardly beat predicting none (1.15 against 1.26 J/m²). The work functions of 41 faces, nearly all of elements, were 0.31 eV off, and 0.11 eV too low on average. Works between other compounds, and the distance, are unchecked. About a fifth of the library was added after this comparison: most of its magnets, ordered alloys and semimetals, every crystal of over 24 atoms, and those with Pr, Nd or a noble gas.", "properties": {"work of separation": {"bar": "missed, with an error in a change of 1.18 J/m², against a bar of 0.45 and 1.44 for predicting no change", "least_change_taken_as_resolved": "1.45 J/m²"}, "contact potential": {"bar": "missed, with an error in a change of 0.41 eV, against a bar of 0.30 and 0.82 for predicting no change", "least_change_taken_as_resolved": "0.45 eV"}}}, "warnings": ["The 4f electrons of Pr are held in the core, as for a trivalent atom, by pslibrary's PAW files with an added f projector that was set by agreement with VASP.", "Nothing tests how far the two crystals would react in time, or whether this interface could be grown. Other faces, endings or oxygen contents can give very different values."], "caution": "Some of these results are doubtful; see the notes after them.", "substrate": {"formula": "Nb3Au", "space_group": "Pm-3n", "lattice_lengths_A": [5.203, 5.203, 5.203], "face": "(100)", "cells_in_the_ending": 1, "outer_planes_before_relaxing": "Nb₂Au, Nb at 1.3 Å, Nb₂Au at 2.6 Å", "on_the_relaxed_bare_face": "each element's outermost atom lies at a depth of 0.0 Å for Au and 0.1 Å for Nb", "bare_work_function_eV": 4.54}, "film": {"formula": "PrMg", "space_group": "Pm-3m", "lattice_lengths_A": [3.909, 3.909, 3.909], "face": "(100)", "cells_in_the_ending": 1, "outer_planes_before_relaxing": "Pr, Mg at 2.0 Å", "on_the_relaxed_bare_face": "each element's outermost atom lies at a depth of 0.0 Å for Pr and 1.9 Å for Mg", "note": "The lattice lengths are the unstrained crystal's, and the bare levels the strained film's.", "bare_work_function_eV": 2.58}, "fit": "9 cells of PrMg(100) on 5 of Nb₃Au(100), with [001] along [012], in 135.4 Å² and 154 atoms; the film is strained by −0.8% and −0.8% in the plane and +1.2% along its normal", "values": {"work_of_separation_J_per_m2": 2.71, "shortest_distance_across_A": 2.93, "contact_potential_eV": -1.96}, "standard_errors": {"work_of_separation_J_per_m2": 0.2, "contact_potential_eV": 0.79, "shortest_distance_across_A": 0.21}, "definitions": {"work_of_separation_J_per_m2": "The energy to part the interface into two relaxed slabs, with the film still strained.", "shortest_distance_across_A": "The shortest distance between an atom of the substrate and one of the film.", "contact_potential_eV": "The film's work function less the substrate's, on the bare faces that join.", "standard_errors": "Rough allowances for tied endings, a field in a slab, charge in r²SCAN's bands or a semimetal's gap on the k-mesh. They aren't statistical, and leave out the method's own error."}, "search": ["the learned potential PET-MAD, with D3's dispersion, relaxed 32 placings of 4 pairs of endings, and has a work of separation of 2.65 J/m² for this one", "Nb₃Au ends, before relaxing and in one cell of its face, in Nb₂Au, Nb at 1.3 Å, Nb₂Au at 2.6 Å", "PrMg ends, before relaxing and in one cell of its face, in Pr, Mg at 2.0 Å", "the potential has no spin, and was given La in place of Pr"], "other_endings": ["in the same DFT with PrMg ending in Mg, Pr at 2.0 Å, which ranks 0.23 J/m² behind: contact potential −1.05 eV and work of separation 2.48 J/m², with a bare work function of 3.49 eV for PrMg and Mg–Au nearest across (its joined cell's furthest atom, of Mg, moved 1.39 Å; less sure, for a rearranged joined cell and a slab that may have changed form)", "in the same DFT with Nb₃Au ending in Nb, Nb₂Au at 1.3 Å, Nb at 2.6 Å and PrMg ending in Mg, Pr at 2.0 Å, which ranks 0.42 J/m² behind: contact potential −0.37 eV and work of separation 2.30 J/m², with a bare work function of 3.86 eV for Nb₃Au, a bare work function of 3.49 eV for PrMg and Mg–Au nearest across (its joined cell's furthest atom, of Mg, moved 1.41 Å; less sure, for a rearranged joined cell and a slab that may have changed form)", "another pair of endings ties with the first, in this ranking or in the potential's alone, so its values could have come first"], "bonding": "shortest distance across 2.93 Å (Pr–Au, the film's atom first); contacts within 1.17 times their covalent radii and 0.7 Å of both atoms' shortest: Pr–Au 8.9 per nm² at 2.93–3.35 Å, Pr–Nb 18.5 per nm² at 3.02–3.71 Å", "structure": {"cell_A": [[5.203, 10.407, 0.0], [-10.407, 5.203, 0.0], [0.0, 0.0, 38.4]], "symbols": "Nb Nb Nb Au Nb Nb Nb Au Nb Nb Nb Au Nb Nb Nb Au Nb Nb Nb Au Nb Nb Nb Au Nb Nb Nb Au Nb Nb Nb Au Nb Nb Nb Au Nb Nb Nb Au Nb Nb Nb Au Nb Nb Nb Au Nb Nb Nb Au Nb Nb Nb Au Nb Nb Nb Au Nb Nb Nb Au Nb Nb Nb Au Nb Nb Nb Au Nb Nb Nb Au Nb Nb Nb Au Nb Nb Nb Au Nb Nb Nb Au Nb Nb Nb Au Nb Nb Nb Au Nb Nb Nb Au Mg Pr Mg Pr Mg Pr Mg Pr Mg Pr Mg Pr Mg Pr Mg Pr Mg Pr Mg Pr Mg Pr Mg Pr Mg Pr Mg Pr Mg Pr Mg Pr Mg Pr Mg Pr Mg Pr Mg Pr Mg Pr Mg Pr Mg Pr Mg Pr Mg Pr Mg Pr Mg Pr", "substrate_atoms": 100, "positions_from_the_learned_potential_A": [[-5.21, 7.78, 7.09], [-2.6, 6.53, 8.31], [-2.6, 9.06, 8.3], [-5.2, 5.18, 8.12], [-5.2, 7.79, 9.51], [-3.9, 5.2, 10.79], [-1.3, 5.2, 10.79], [-2.6, 7.8, 10.85], [-5.2, 7.8, 12.12], [-2.6, 6.5, 13.42], [-2.6, 9.11, 13.42], [-5.2, 5.2, 13.42], [-5.21, 7.8, 14.78], [-3.91, 5.21, 16.02], [-1.29, 5.18, 16.04], [-2.6, 7.81, 15.97], [-5.21, 7.8, 17.43], [-2.62, 6.55, 18.45], [-2.66, 9.09, 18.56], [-5.13, 5.21, 18.82], [-5.21, 12.99, 7.09], [-2.6, 11.73, 8.31], [-2.6, 14.27, 8.3], [-5.2, 10.39, 8.12], [-5.2, 12.99, 9.51], [-3.9, 10.4, 10.79], [-1.3, 10.4, 10.79], [-2.6, 13.0, 10.85], [-5.2, 13.01, 12.12], [-2.6, 11.71, 13.42], [-7.8, 3.9, 13.42], [-5.2, 10.41, 13.42], [-5.2, 13.01, 14.77], [-3.93, 10.38, 16.11], [-1.32, 10.41, 15.99], [-2.61, 13.01, 15.95], [-5.23, 12.9, 17.4], [-2.56, 11.73, 18.46], [-2.64, 14.32, 18.42], [-5.28, 10.41, 18.81], [-0.01, 2.58, 7.09], [-7.8, 6.53, 8.31], [-7.8, 9.06, 8.3], [-5.2, 15.59, 8.12], [0.0, 2.59, 9.51], [-9.1, 5.2, 10.79], [-6.5, 5.2, 10.79], [-7.8, 7.8, 10.85], [0.0, 2.6, 12.12], [-7.8, 6.5, 13.42], [-7.8, 9.11, 13.42], [0.0, 0.0, 13.42], [0.0, 2.6, 14.77], [-9.1, 5.22, 15.99], [-6.48, 5.23, 16.1], [-7.81, 7.8, 15.97], [0.01, 2.62, 17.43], [-7.79, 6.58, 18.62], [-7.78, 9.08, 18.43], [-5.17, 15.48, 18.61], [-0.01, 7.78, 7.09], [2.6, 6.53, 8.31], [2.61, 9.06, 8.3], [0.01, 5.18, 8.12], [0.0, 7.79, 9.51], [1.3, 5.2, 10.79], [-6.5, 10.4, 10.79], [2.6, 7.8, 10.85], [0.0, 7.8, 12.12], [2.6, 6.5, 13.42], [2.6, 9.11, 13.42], [0.0, 5.2, 13.42], [-0.01, 7.81, 14.77], [1.28, 5.23, 16.05], [-6.5, 10.41, 16.01], [2.61, 7.81, 15.94], [-0.02, 7.78, 17.42], [2.48, 6.55, 18.44], [2.57, 9.12, 18.45], [-0.02, 5.2, 18.84], [-0.01, 12.99, 7.09], [-2.6, 1.33, 8.31], [-2.6, 3.86, 8.3], [0.01, 10.39, 8.12], [0.0, 12.99, 9.51], [1.3, 10.4, 10.79], [3.9, 10.4, 10.79], [-2.6, 2.59, 10.85], [-5.2, 2.6, 12.12], [-2.6, 1.3, 13.42], [-2.6, 3.9, 13.42], [0.0, 10.41, 13.42], [-0.02, 13.01, 14.77], [1.29, 10.39, 16.02], [3.91, 10.42, 16.02], [-2.61, 2.59, 15.93], [-5.19, 2.71, 17.4], [2.62, 11.7, 18.44], [-2.53, 3.87, 18.42], [-0.05, 10.53, 18.61], [-4.37, 5.2, 31.31], [-6.97, 4.34, 29.25], [-4.37, 5.2, 27.21], [-7.01, 4.39, 25.3], [-4.55, 5.05, 23.25], [-7.23, 4.38, 21.17], [-2.64, 8.67, 31.31], [-5.24, 7.8, 29.25], [-2.64, 8.67, 27.21], [-5.25, 7.82, 25.07], [-2.54, 8.6, 23.11], [-5.22, 7.81, 20.71], [-0.9, 12.14, 31.31], [-3.51, 11.27, 29.25], [-0.9, 12.14, 27.21], [-3.48, 11.22, 25.27], [-0.95, 12.23, 23.37], [-3.22, 11.17, 21.22], [-0.9, 3.46, 31.31], [-3.51, 2.6, 29.25], [-0.9, 3.47, 27.21], [-3.44, 2.49, 25.14], [-0.87, 3.6, 23.33], [-4.46, 2.48, 20.63], [0.83, 6.93, 31.31], [-1.77, 6.07, 29.25], [0.83, 6.94, 27.21], [-1.84, 6.09, 25.25], [0.8, 6.8, 23.33], [-2.08, 5.79, 21.21], [2.57, 10.4, 31.31], [-0.04, 9.54, 29.25], [2.56, 10.41, 27.21], [0.04, 9.56, 25.1], [2.57, 10.4, 22.59], [0.1, 8.39, 20.59], [-7.84, 6.93, 31.31], [-0.04, 0.87, 29.25], [-7.84, 6.94, 27.21], [-0.13, 0.85, 25.11], [-7.94, 6.94, 23.09], [-0.2, 1.98, 20.6], [-6.11, 10.4, 31.31], [1.7, 4.34, 29.25], [-6.11, 10.41, 27.21], [1.76, 4.3, 25.25], [-5.96, 10.56, 23.22], [1.95, 4.54, 21.23], [-4.37, 13.87, 31.31], [3.43, 7.8, 29.25], [-4.37, 13.88, 27.21], [3.38, 7.91, 25.14], [-4.31, 13.84, 23.34], [-6.01, 13.1, 20.63]], "relaxed_positions_A": [[-5.21, 7.78, 7.09], [-2.6, 6.53, 8.31], [-2.6, 9.06, 8.3], [-5.2, 5.18, 8.12], [-5.2, 7.79, 9.51], [-3.9, 5.2, 10.79], [-1.3, 5.2, 10.79], [-2.6, 7.8, 10.85], [-5.2, 7.8, 12.12], [-2.6, 6.5, 13.42], [-2.6, 9.11, 13.42], [-5.2, 5.2, 13.42], [-5.21, 7.8, 14.76], [-3.91, 5.24, 16.04], [-1.3, 5.2, 16.08], [-2.6, 7.85, 15.97], [-5.21, 7.8, 17.44], [-2.6, 6.51, 18.42], [-2.67, 9.09, 18.56], [-5.1, 5.17, 18.92], [-5.21, 12.99, 7.09], [-2.6, 11.73, 8.31], [-2.6, 14.27, 8.3], [-5.2, 10.39, 8.12], [-5.2, 12.99, 9.51], [-3.9, 10.4, 10.79], [-1.3, 10.4, 10.79], [-2.6, 13.0, 10.85], [-5.2, 13.01, 12.12], [-2.6, 11.71, 13.42], [-7.8, 3.9, 13.42], [-5.2, 10.41, 13.42], [-5.21, 13.02, 14.73], [-3.95, 10.4, 16.16], [-1.33, 10.42, 15.96], [-2.6, 13.01, 15.95], [-5.2, 12.91, 17.36], [-2.64, 11.72, 18.45], [-2.56, 14.3, 18.44], [-5.32, 10.44, 18.92], [-0.01, 2.58, 7.09], [-7.8, 6.53, 8.31], [-7.8, 9.06, 8.3], [-5.2, 15.59, 8.12], [0.0, 2.59, 9.51], [-9.1, 5.2, 10.79], [-6.5, 5.2, 10.79], [-7.8, 7.8, 10.85], [0.0, 2.6, 12.12], [-7.8, 6.5, 13.42], [-7.8, 9.11, 13.42], [0.0, 0.0, 13.42], [-0.01, 2.6, 14.75], [-9.08, 5.19, 15.96], [-6.47, 5.21, 16.16], [-7.82, 7.76, 15.97], [0.01, 2.68, 17.41], [-7.75, 6.52, 18.56], [-7.82, 9.1, 18.42], [-5.12, 15.53, 18.54], [-0.01, 7.78, 7.09], [2.6, 6.53, 8.31], [2.61, 9.06, 8.3], [0.01, 5.18, 8.12], [0.0, 7.79, 9.51], [1.3, 5.2, 10.79], [-6.5, 10.4, 10.79], [2.6, 7.8, 10.85], [0.0, 7.8, 12.12], [2.6, 6.5, 13.42], [2.6, 9.11, 13.42], [0.0, 5.2, 13.42], [0.01, 7.81, 14.75], [1.29, 5.2, 16.09], [-6.5, 10.37, 16.03], [2.62, 7.79, 15.96], [-0.02, 7.73, 17.41], [2.53, 6.56, 18.49], [2.56, 9.12, 18.42], [-0.01, 5.2, 18.9], [-0.01, 12.99, 7.09], [-2.6, 1.33, 8.31], [-2.6, 3.86, 8.3], [0.01, 10.39, 8.12], [0.0, 12.99, 9.51], [1.3, 10.4, 10.79], [3.9, 10.4, 10.79], [-2.6, 2.59, 10.85], [-5.2, 2.6, 12.12], [-2.6, 1.3, 13.42], [-2.6, 3.9, 13.42], [0.0, 10.41, 13.42], [0.01, 13.0, 14.73], [1.3, 10.38, 16.02], [3.9, 10.43, 16.02], [-2.62, 2.61, 15.96], [-5.21, 2.7, 17.36], [2.64, 11.69, 18.42], [-2.54, 3.84, 18.49], [-0.09, 10.48, 18.53], [-4.36, 5.19, 31.21], [-6.96, 4.33, 29.14], [-4.36, 5.2, 27.1], [-6.99, 4.38, 25.25], [-4.51, 5.08, 23.27], [-7.2, 4.47, 21.36], [-2.63, 8.66, 31.21], [-5.23, 7.8, 29.14], [-2.63, 8.67, 27.1], [-5.23, 7.8, 25.08], [-2.52, 8.52, 23.15], [-5.22, 7.8, 20.7], [-0.89, 12.13, 31.21], [-3.49, 11.27, 29.14], [-0.89, 12.13, 27.1], [-3.47, 11.22, 25.25], [-0.9, 12.19, 23.4], [-3.27, 11.13, 21.36], [-0.89, 3.46, 31.21], [-3.49, 2.59, 29.14], [-0.89, 3.46, 27.1], [-3.45, 2.56, 25.15], [-0.8, 3.52, 23.43], [-4.6, 2.32, 20.58], [0.84, 6.93, 31.21], [-1.76, 6.06, 29.14], [0.84, 6.93, 27.1], [-1.83, 6.07, 25.26], [0.74, 6.88, 23.43], [-2.0, 5.62, 21.3], [2.58, 10.4, 31.21], [-0.03, 9.53, 29.14], [2.58, 10.4, 27.1], [0.0, 9.57, 25.15], [2.58, 10.4, 22.76], [0.16, 8.43, 20.61], [-7.83, 6.93, 31.21], [-0.03, 0.86, 29.14], [-7.83, 6.93, 27.1], [-0.05, 0.83, 25.15], [-7.93, 7.08, 23.15], [-0.2, 1.96, 20.62], [-6.09, 10.4, 31.21], [1.71, 4.33, 29.14], [-6.1, 10.4, 27.1], [1.77, 4.32, 25.26], [-5.96, 10.51, 23.28], [1.95, 4.77, 21.3], [-4.36, 13.86, 31.21], [3.44, 7.8, 29.14], [-4.36, 13.87, 27.1], [3.4, 7.84, 25.16], [-4.36, 13.81, 23.4], [-5.84, 13.29, 20.59]], "largest_force_eV_per_A": 0.015}, "notes_on_the_results": {"warnings": ["The joined cell has rearranged, moving an atom of Pr in PrMg by 1.3 Å, and another search could end elsewhere."]}, "run_times": ["structure search with the learned potential PET-MAD and D3 (154 atoms): 293 s on 16 vCPUs (Intel Xeon).", "r²SCAN+rVV10 relaxation of a slab in our DFT code, 6 runs (54 to 154 atoms): 62 to 1,345 s each on 16 vCPUs (AMD EPYC, Intel Xeon).", "r²SCAN+rVV10 single point of a slab in our DFT code, 2 runs (154 atoms): 304 to 495 s each on 60 vCPUs (Intel Xeon).", "r²SCAN+rVV10 single point of a slab in our DFT code, 4 runs (54 to 100 atoms): 44 to 530 s each on 16 vCPUs (Intel Xeon).", "r²SCAN+rVV10 relaxation of a slab in our DFT code, 3 runs (154 atoms): 3,469 to 5,672 s each on 16 vCPUs (Intel Xeon).", "r²SCAN+rVV10 single point of a slab in our DFT code (154 atoms): 1,937 s on 60 vCPUs (Intel Xeon)."]}